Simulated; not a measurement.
{"formula": "C11H11N3O3", "space_group": "P2_1", "property": "electric field gradients and quadrupole couplings", "method": {"name": "r²SCAN+rVV10", "program": "dft", "known_error": "In our tests on 74 crystals, 83 quadrupole couplings of various elements lay typically 10% from the measured ones, and within 25% four times in five, though small ones can be far off."}, "notes": ["The gradients are for atoms at rest. Vzz is the tensor's principal value of largest size. A coupling is the size of eQVzz/h, for the isotope's tabulated quadrupole moment Q (Stone, IAEA, INDC(NDS)-0833, 2021). A site's number counts its element's sites in the structure's order.", "Our tests had no ²H, and no ¹⁴N in a molecule. Where water or a CH₃, NH₃ or NH₄ group turns, a measured coupling is an average, and can be far smaller."], "caution": "Some of these results are doubtful; see the notes after them.", "structure": {"cell": {"a": 11.209, "b": 3.712, "c": 13.141, "beta": 112.87}, "sites": [["C", "2a", 0.0858, 0, 0.3661], ["C", "2a", 0.1297, 0.8406, 0.4686], ["C", "2a", 0.1544, 0.7286, 0.9915], ["C", "2a", 0.1739, 0.1074, 0.3188], ["C", "2a", 0.1756, 0.9818, 0.8382], ["C", "2a", 0.2624, 0.7929, 0.5277], ["C", "2a", 0.2861, 0.7802, 0.0578], ["C", "2a", 0.3059, 0.0502, 0.8982], ["C", "2a", 0.3077, 0.0562, 0.3801], ["C", "2a", 0.3515, 0.9055, 0.4838], ["C", "2a", 0.3613, 0.9538, 0.0082], ["H", "2a", -0.0169, 0.0435, 0.3215], ["H", "2a", 0.0284, 0.2802, 0.1758], ["H", "2a", 0.0627, 0.7544, 0.5048], ["H", "2a", 0.0902, 0.6023, 0.0251], ["H", "2a", 0.1287, 0.0525, 0.7519], ["H", "2a", 0.2777, 0.5473, 0.1957], ["H", "2a", 0.3612, 0.1815, 0.8572], ["H", "2a", 0.3752, 0.1365, 0.3435], ["H", "2a", 0.4266, 0.7376, 0.2138], ["H", "2a", 0.4538, 0.8695, 0.5314], ["H", "2a", 0.4623, 1.0123, 0.0573], ["O", "2a", 0.1364, 0.2562, 0.2206], ["O", "2a", 0.2268, 0.486, 0.6648], ["O", "2a", 0.4255, 0.5989, 0.6874], ["N", "2a", 0.1027, 0.827, 0.8857], ["N", "2a", 0.307, 0.6175, 0.6324], ["N", "2a", 0.3372, 0.6585, 0.163]], "relaxed_in": "r²SCAN+rVV10", "starting_structure": "a measured one from the Crystallography Open Database"}, "values": {"sites": {"C1": {"Vzz_1e21_V_per_m2": 2.05, "asymmetry": 0.24}, "C2": {"Vzz_1e21_V_per_m2": 3.34, "asymmetry": 0.23}, "C3": {"Vzz_1e21_V_per_m2": -1.54, "asymmetry": 0.71}, "C4": {"Vzz_1e21_V_per_m2": -3.5, "asymmetry": 0.77}, "C5": {"Vzz_1e21_V_per_m2": -2.12, "asymmetry": 0.71}, "C6": {"Vzz_1e21_V_per_m2": 2.76, "asymmetry": 0.74}, "C7": {"Vzz_1e21_V_per_m2": 2.74, "asymmetry": 0.92}, "C8": {"Vzz_1e21_V_per_m2": 3.18, "asymmetry": 0.03}, "C9": {"Vzz_1e21_V_per_m2": 2.11, "asymmetry": 0.23}, "C10": {"Vzz_1e21_V_per_m2": 3.24, "asymmetry": 0.25}, "C11": {"Vzz_1e21_V_per_m2": 2.44, "asymmetry": 0.31}, "H1": {"Vzz_1e21_V_per_m2": 2.85, "asymmetry": 0.07, "isotope": "2H", "quadrupole_coupling_size_MHz": 0.197, "highest_NQR_line_MHz": 0.151}, "H2": {"Vzz_1e21_V_per_m2": 0.41, "asymmetry": 0.68, "isotope": "2H", "quadrupole_coupling_size_MHz": 0.028, "highest_NQR_line_MHz": 0.026}, "H3": {"Vzz_1e21_V_per_m2": 2.89, "asymmetry": 0.03, "isotope": "2H", "quadrupole_coupling_size_MHz": 0.199, "highest_NQR_line_MHz": 0.151}, "H4": {"Vzz_1e21_V_per_m2": 2.83, "asymmetry": 0.11, "isotope": "2H", "quadrupole_coupling_size_MHz": 0.196, "highest_NQR_line_MHz": 0.152}, "H5": {"Vzz_1e21_V_per_m2": 2.9, "asymmetry": 0.09, "isotope": "2H", "quadrupole_coupling_size_MHz": 0.2, "highest_NQR_line_MHz": 0.155}, "H6": {"Vzz_1e21_V_per_m2": 3.47, "asymmetry": 0.21, "isotope": "2H", "quadrupole_coupling_size_MHz": 0.24, "highest_NQR_line_MHz": 0.192}, "H7": {"Vzz_1e21_V_per_m2": 2.88, "asymmetry": 0.05, "isotope": "2H", "quadrupole_coupling_size_MHz": 0.199, "highest_NQR_line_MHz": 0.152}, "H8": {"Vzz_1e21_V_per_m2": 2.82, "asymmetry": 0.07, "isotope": "2H", "quadrupole_coupling_size_MHz": 0.195, "highest_NQR_line_MHz": 0.15}, "H9": {"Vzz_1e21_V_per_m2": 3.64, "asymmetry": 0.19, "isotope": "2H", "quadrupole_coupling_size_MHz": 0.252, "highest_NQR_line_MHz": 0.201}, "H10": {"Vzz_1e21_V_per_m2": 2.9, "asymmetry": 0.04, "isotope": "2H", "quadrupole_coupling_size_MHz": 0.201, "highest_NQR_line_MHz": 0.152}, "H11": {"Vzz_1e21_V_per_m2": 2.85, "asymmetry": 0.07, "isotope": "2H", "quadrupole_coupling_size_MHz": 0.197, "highest_NQR_line_MHz": 0.151}, "O1": {"Vzz_1e21_V_per_m2": 12.8, "asymmetry": 0.12, "isotope": "17O", "quadrupole_coupling_size_MHz": 7.91, "highest_NQR_line_MHz": 2.37}, "O2": {"Vzz_1e21_V_per_m2": -21.5, "asymmetry": 0.79, "isotope": "17O", "quadrupole_coupling_size_MHz": 13.3, "highest_NQR_line_MHz": 3.65}, "O3": {"Vzz_1e21_V_per_m2": -21.0, "asymmetry": 0.87, "isotope": "17O", "quadrupole_coupling_size_MHz": 13.0, "highest_NQR_line_MHz": 3.51}, "N1": {"Vzz_1e21_V_per_m2": -6.75, "asymmetry": 0.18, "Vzz_axis": "towards a neighbouring H", "isotope": "14N", "quadrupole_coupling_size_MHz": 3.33, "highest_NQR_line_MHz": 2.65}, "N2": {"Vzz_1e21_V_per_m2": -2.37, "asymmetry": 0.44, "Vzz_axis": "at 60° to its shortest bond (to O)", "isotope": "14N", "quadrupole_coupling_size_MHz": 1.17, "highest_NQR_line_MHz": 1.01}, "N3": {"Vzz_1e21_V_per_m2": -9.0, "asymmetry": 0.24, "Vzz_axis": "at 85° to the line to its nearest atom, an H", "isotope": "14N", "quadrupole_coupling_size_MHz": 4.45, "highest_NQR_line_MHz": 3.6}}}, "ground_state": {"method": "r²SCAN+rVV10", "program": "dft", "energy_above_hull_meV_per_atom": 308, "magnetic_order": "none"}, "notes_on_the_results": {"notes": ["By Löwdin's projections, N1's p orbital along the axis of Vzz holds 1.49 electrons, and the two across it 1.20 each on average; N2's p orbital along the axis of Vzz holds 1.13 electrons, and the two across it 1.07 each on average; N3's p orbital along the axis of Vzz holds 1.71 electrons, and the two across it 1.28 each on average. These counts move charge from anions to cations, so they compare only between sites with like neighbours, and to about 0.03 electron. In our tests such counts followed large changes of a gradient, but not always those of about 10%.", "Where the asymmetry is near 1, Vzz's sign and axis say little.", "The remaining notes are on the crystal's structure and ground state.", "In our tests on crystals of molecules, so narrow a gap in r²SCAN+rVV10 was typically 25 to 40% narrower than HSE06's, which may itself be too narrow."]}, "run_times": {"this_property": ["r²SCAN+rVV10 single point with electric field gradients (56 atoms, 84 k-points): 22 s on 16 vCPUs (AMD EPYC).", "r²SCAN+rVV10 single point (56 atoms, 84 k-points): 37 s on 16 vCPUs (AMD EPYC).", "Together these used 16 vCPU-minutes."]}}